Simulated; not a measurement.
{"formula": "GdPd2O4", "space_group": "I4_1/a", "property": "Mössbauer parameters", "of": {"nucleus": "155Gd"}, "method": {"name": "r²SCAN", "program": "dft", "known_error": "In our tests its isomer shifts missed 17 measured ones by 0.02 mm/s on average, of a range of 0.7."}, "notes": ["The parameters are for atoms at rest. Velocities are for the γ ray of 86.5 keV. The coupling is eQVzz, for the ground level's tabulated quadrupole moment Q of +1270 mb (Stone, IAEA, INDC(NDS)-0833, 2021).", "The isomer shift is against a source in SmPd₃, from the density at the nucleus by a straight line that is fitted to the measured shifts of 17 sites. Thirteen of those sites are in closely related silicides, and none is in an oxide. In our tests on three metals, Vzz was 0.4 to 1.6 times the measured one.", "Spin–orbit coupling is left out, which can move the gradients at and beside Gd. In our tests it moved some heavy elements' by next to nothing, and Bi's in Bi₂Se₃ by over half.", "The gradients are those of the magnetic state, whose order, uneven filling of the orbitals or slight distortion can give a site a gradient or an asymmetry that the structure's symmetry forbids.", "The remaining notes are on the crystal's structure and ground state.", "Without a U, r²SCAN can turn an insulating oxide or halide with moments into a metal.", "r²SCAN can choose the wrong magnetic order in a metal."], "caution": "The crystal's structure or ground state is in some doubt; see the notes after the results.", "structure": {"origin_choice": 2, "cell": {"a": 5.789, "c": 10.089}, "sites": [["Gd", "4a", 0, 0.25, 0.125], ["Pd", "8d", 0, 0, 0.5], ["O", "16f", 0.1537, 0.0556, 0.3237]], "relaxed_in": "r²SCAN", "starting_structure": "a calculated one from the Materials Project"}, "values": {"sites": {"Gd": {"isomer_shift_mm_per_s": 0.52, "quadrupole_coupling_mm_per_s": 2.06, "Vzz_1e21_V_per_m2": 4.69, "asymmetry": 0, "Vzz_axis": "along c"}}}, "ground_state": {"method": "r²SCAN", "program": "dft", "energy_above_hull_meV_per_atom": 0, "magnetic_order": "antiferromagnetic", "kind_of_order_is_decided_in_this_method": false}, "notes_on_the_results": {"notes": ["No hyperfine field is given, since in our tests at Eu and Gd its contact part was 3 to 8 times the whole measured field.", "The remaining notes are on the crystal's structure and ground state.", "The magnetic order is undecided, since the lowest states are too close to rank with confidence."]}, "run_times": {"this_property": ["r²SCAN single point with electric field gradients, 2 runs (14 atoms, spin-polarised): 86 s (576 k-points) and 3.2 min (1,152 k-points) on 16 vCPUs (AMD EPYC)."]}}